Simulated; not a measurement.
{"fragment": "N2O", "formula": "N2O", "covered_by": "PhEt*, 3 in the cell, or 1.7 a nm²", "abbreviations": {"PhEt": "ethylbenzene, C8H10"}, "face": "Mo(110)", "about": "Part of a network of reactions for the thermal atomic layer deposition of Mo on itself. The slab was cut from the crystal at rev-vdW-DF2's lattice (a = 3.149 Å), and is 6.7 Å thick, with its lowest 50% of atoms held. In rev-vdW-DF2's tests of this slab with Cl, CO and an adatom, a finer k-mesh than the energies' moved an energy of adsorption by up to 0.03 eV (1.5%), a wider cell (where the site was the same) by 0.02 eV (0.8%), and more held layers by 0.02 eV (0.9%), where the percentages are of those energies' mean size. ", "method": "Plane-wave PAW DFT in our DFT code. rev-vdW-DF2 made the structures and vibrations, from starts that learned potentials proposed, and r²SCAN+rVV10, optB88-vdW and RPBE are single points on those structures. optB88-vdW is close kin to rev-vdW-DF2, so their agreement shows little. RPBE has no dispersion, so it binds large fragments too weakly, to the slab and to each other. A star marks what is adsorbed. Energies are electronic, with no zero-point energy unless they say so. PET-MAD ran with D3 dispersion. The slab is Mo100, with its lowest 50 atoms held, in a cell of 1.75 nm² by 25 Å, with a dipole correction. Its k-mesh is 2×2 shifted for structures and 3×3 for energies, which are extrapolated from a Gaussian smearing of 0.2 eV. Each energy had a search for lower electronic states. rev-vdW-DF2's also tested for a magnet, and the other methods have spin only where it found one. In a bond or a structure the slab's atoms are marked (s) and the layer's (l), and z is from the slab's highest atom under the layer alone. Atoms count as bonded within 1.22 times the sum of their covalent radii plus 0.1 Å, and hollows of different stacking aren't told apart. Wavenumbers are with the slab held still, so by the reduced mass the stretch of a bond to one of its atoms is too low, by up to about half where that atom is much the lighter. The layer is held still too, so the stretch of a heavy atom's bond to one of its light atoms can be several times too low. The layer's copies are spectators, and whatever the equation names is added to them. Every structure has that same count, which stay whole on the slab but are arranged anew, and its energy is taken against the layer alone, as its own search arranged it, which needn't be the lowest way. What is added can squeeze the spectators into the rest of a small cell, which can cost more than on a wide face at this coverage. Only a metal atom that is added, bare or in a complex, may bond to spectators, and not if one of its ligands is their like. Any other bond to one counts as another species, and so as another step. Whether such a layer would form, or last at a process's temperature, isn't tested here.", "the_layer_alone_in_rev-vdW-DF2": {"copies_by_their_bonds": {"C to 1 Mo (×3); C to 2 Mo (×2); C to 3 Mo": 3}}, "known_errors": ["Against 9 binding energies of H, O and small molecules on Ru, Rh and Ir, derived from measurements, the mean absolute error was 0.33 eV (29% of the mean size) in rev-vdW-DF2, 0.49 (43%) in r²SCAN+rVV10, 0.33 (29%) in optB88-vdW and 0.29 (25%) in RPBE. In rev-vdW-DF2, all of them were too strong. RPBE's error is mostly that of NH₃ and two alkanes, which it binds too weakly or not at all. In rev-vdW-DF2, 7 differences between them of over 0.2 eV (0.61 on average) were 25% off, and 100% had the right sign. So rev-vdW-DF2 missed our pass mark (0.2 eV and 25%, with differences under 50% off and 85% right in sign). Trends between faces are barely tested. No measured case had a halogen, a precursor or a large ligand, or was on Mo or a compound.", "That check is of clean faces. Among spectators only two values were checked, water's binding among O on Ru and CO's barrier to burning among O on Rh (with 0.44 of a layer, against the measured 0.5), and the mean absolute error was 0.18 eV (20% of the mean size) in rev-vdW-DF2, 0.33 (37%) in r²SCAN+rVV10, 0.18 (21%) in optB88-vdW and 0.27 (30%) in RPBE. These are too few for a pass.", "A lower arrangement may exist. A fragment that is no step's reactant has seldom had such a start.", "Of 161 random states and tops on covered faces, a search twice as long from another seed found one lower by over 0.1 eV for 29 (18%), by 1.12 eV at most, and only a higher one for 25. It found one for 1 of the 2 that had none.", "In 14 random cases with no spin in the narrower cells, VASP's r²SCAN+rVV10 gave the saddles' heights over their two ends within 0.008 eV of this program's on average (1.0% of their mean size), and 0.04 eV at worst."], "search": "The learned potential PET-MAD relaxed 56 starts, and then 32 changes to the lowest. The starts brought the free molecule down onto the layer or into a hole in it, or took its poses from the clean face, so a lower form may lie behind a barrier. Some were set aside, as it broke up (12 starts). Another learned potential relaxed the lowest again. DFT relaxed 4 of the proposed structures.", "reaction": "N2O(g) → N2O*", "its_energy_eV": {"covered": {"rev-vdW-DF2": -3.0, "r²SCAN+rVV10": -3.27, "optB88-vdW": -3.04, "RPBE": -1.75, "range": "1.52 eV, 55% of their mean size (0.27 eV without RPBE)", "signs": "agree"}}, "entrance": "PET-MAD pressed the molecule through the layer onto the slab and lifted it off in several ways, and DFT relaxed only the highest point of the lowest one or two, with the height of its centre held and springs that keep its bonds from stretching far, which can raise it. A point whose layer then moved by over 0.8 Å is passed over, so the easiest way in may be lower. It lay 6.5 Å from the slab, and at -0.07 eV against the free molecule in rev-vdW-DF2. So no clear barrier over the gas was seen, but the potential may hide one further in. The layer moved by up to 0.6 Å in that relaxation, so a point further in may lie higher.", "in_rev-vdW-DF2": {"bonded": "N to 3 Mo; N to 1 Mo; O to 2 Mo", "bonds_to_the_slab_Å": {"N1–Mo(s)": [2.02, 2.09, 2.2], "N2–Mo(s)": [2.25], "O3–Mo(s)": [2.03, 2.35]}, "own_bonds_Å": {"N1–N2": 1.32, "N2–O3": 1.53}, "bader_charge_e": -1.72, "bader_charges_e": {"N1": -0.83, "N2": -0.14, "O3": -0.76}, "work_function_eV": {"the_layer_alone": 3.58, "with_it": 3.73}, "wavenumbers_cm-1": "181 247 317 357 369 441 519 702 1080", "to_the_nearest_spectators_Å": ["O3–H(l) 2.11", "N1–H(l) 2.59", "N2–H(l) 3.78"], "structure_Å": "N1 0.00 0.00 1.16; N2 1.12 -0.09 1.86; O3 1.45 -1.57 1.61; Mo(s) -0.22 -1.70 -0.03; Mo(s) -1.23 0.97 -0.12; Mo(s) 1.57 0.86 -0.13; Mo(s) 2.56 -1.73 -0.08; H(l) 1.10 -3.51 2.36; H(l) -1.95 0.23 2.85; H(l) 3.71 2.57 2.56"}, "notes": ["On the clean face it relaxed to N2* + O*.", "Some of the clean face's values are from a cell of another width."], "doubts": ["Some of these results are doubtful; see the notes after them."], "notes_on_the_results": {"doubts": ["On PET-MAD 12 of 56 starts of N2O* broke up, so it may split where it reaches the slab, as most of those starts put it in a ready hole in the layer. Its state is only the lowest that stayed whole."]}, "run_times": ["a search for a fragment's layers with the learned potential PET-MAD (226 atoms): 3,383 s on 16 vCPUs (AMD EPYC).", "anneals by molecular dynamics, and relaxations with a learned potential, and not DFT (154 atoms): 136 s on one shared H100.", "relaxations with a learned potential, and not DFT, 2 runs (154 to 157 atoms): 2 to 3 s each on one shared H100.", "rev-vdW-DF2 relaxation of a slab in our DFT code, 9 runs (154 to 157 atoms): 256 to 562 s each on 16 vCPUs (AMD EPYC, Intel Xeon).", "a run of our DFT code that needed more memory, 3 runs (154 to 157 atoms): 186 to 738 s each on 16 vCPUs (AMD EPYC, Intel Xeon).", "rev-vdW-DF2 single point on a slab in our DFT code, with a search for lower electronic states, 3 runs (154 to 157 atoms): 259 to 558 s each on 32 vCPUs (AMD EPYC, Intel Xeon).", "a search for a fragment's poses with the learned potential PET-MAD (103 atoms): 1,418 s on 16 vCPUs (Intel Xeon).", "a search for a fragment's poses among spectators with the learned potential PET-MAD (157 atoms): 2,198 s on 16 vCPUs (AMD EPYC).", "rev-vdW-DF2 single point on a slab in our DFT code, with a search for lower electronic states, 3 runs (154 atoms): 61 to 548 s each on 16 vCPUs (AMD EPYC).", "r²SCAN+rVV10 single point on a slab in our DFT code, with a search for lower electronic states, 4 runs (154 to 157 atoms): 314 to 901 s each on 16 vCPUs (AMD EPYC, Intel Xeon).", "optB88-vdW single point on a slab in our DFT code, with a search for lower electronic states, 4 runs (154 to 157 atoms): 116 to 371 s each on 16 vCPUs (AMD EPYC, Intel Xeon).", "RPBE single point on a slab in our DFT code, with a search for lower electronic states, 4 runs (154 to 157 atoms): 88 to 162 s each on 16 vCPUs (AMD EPYC, Intel Xeon).", "rev-vdW-DF2 force constants of an adsorbate by finite differences in our DFT code (157 atoms): 2,879 s on 16 vCPUs (Intel Xeon).", "rev-vdW-DF2 relaxation with a molecule's height held in our DFT code, with the learned potential PET-MAD choosing the steps, 2 runs (157 atoms): 220 to 578 s each on 16 vCPUs (AMD EPYC, Intel Xeon)."]}